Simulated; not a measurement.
{"step": "iPr-amd* → CH3CH(CH3)NC(CH3)NC(CH3)CH3* + H*", "abbreviations": {"iPr-amd": "N,N'-diisopropylacetamidinate, C8H17N2"}, "face": "θ-CuAl₂(101)", "about": "Part of a network of reactions for the thermal atomic layer deposition of CuAl2 on itself. The slab was cut from the crystal at rev-vdW-DF2's lattice (a = 6.044, c = 4.870 Å), and is 6.3 Å thick, with its lowest 42% of atoms held and Al and Cu outermost. In rev-vdW-DF2 its surface energy is 20% above that of the lowest face that was tried, (001), at chemical potentials midway between those of the film's equilibria with its two neighbouring solids. In rev-vdW-DF2's tests of this slab with Cl, CO and an adatom, a finer k-mesh than the energies' moved an energy of adsorption by up to 0.03 eV (2.5%), a wider cell (where the site was the same) by 0.01 eV (1.1%), and more held layers by 0.11 eV (10.4%), where the percentages are of those energies' mean size. By rev-vdW-DF2's static energies this ending would take up more Al even at the film's Al-poor limit, so a lone fragment here binds to a face that would probably be partly covered. The film is taken to be this form of the crystal, though it may grow in another, or be amorphous.", "method": "Plane-wave PAW DFT in our DFT code. rev-vdW-DF2 made the structures and vibrations, from starts that learned potentials proposed, and r²SCAN+rVV10, optB88-vdW and RPBE are single points on those structures. optB88-vdW is close kin to rev-vdW-DF2, so their agreement shows little, and RPBE has no dispersion, so it binds large fragments too weakly. A star marks what is adsorbed. Each fragment is alone in its cell on a clean face, where a film that grows is crowded and rough. Energies are electronic, with no zero-point energy unless they say so. The slab is Al64Cu32, with its lowest 40 atoms held, in a cell of 1.88 nm² by 25 Å, with a dipole correction. Its k-mesh is 2×2 shifted for structures and 2×2 shifted for energies, which are extrapolated from a Gaussian smearing of 0.2 eV. Each energy had a search for lower electronic states. rev-vdW-DF2's also tested for a magnet, and the other methods have spin only where it found one. Wavenumbers are with the slab held still, so by the reduced mass the stretch of a bond to one of its atoms is too low, by up to about half where that atom is much the lighter. Reactants and products are each at their lowest found, and apart, from runs that aren't among those timed here. Atoms count as bonded within 1.22 times the sum of their covalent radii plus 0.1 Å, and hollows of different stacking aren't told apart.", "search": "The learned potential PET-MAD began 18 scans and 40 guesses with the bonds half made, and refined the lowest, which it also tried at 24 other places. Another learned potential climbed from 32 copies of the lowest tops. DFT tried 3 of the lowest paths, and a lower one may exist. Moves between sites and conformers are taken to be faster than the step. One calculator jumped between all these structures, which is the likely cause of any warning on its trajectory's energy.", "known_errors": ["Against 15 barriers of small molecules on Ru, Rh, Ir and NiAl, derived from measurements (three are those of functionals that match molecular beams, one of them RPBE), the mean absolute error was 0.41 eV (46% of the mean size) in rev-vdW-DF2, 0.50 (55%) in r²SCAN+rVV10, 0.35 (39%) in optB88-vdW and 0.16 (18%) in RPBE. On average rev-vdW-DF2 put the 7 from the gas 0.56 eV (77%) too low, the 5 splittings on the surface 0.29 eV (31%) too low and the 3 recombinations 0.28 eV (22%) too high. In rev-vdW-DF2, 29 differences between them of over 0.2 eV (0.87 on average) were 58% off, and 86% had the right sign. So rev-vdW-DF2 missed our pass mark (0.2 eV and 25%, with differences under 50% off and 85% right in sign). RPBE met it. Trends between faces are barely tested. No measured case had a halogen, a precursor or a large ligand, or was on Mo or a silicide.", "A random 162 steps were searched again on PET-MAD alone, about three times as hard and from another seed. In rev-vdW-DF2 its top was over 0.1 eV lower (about 14% of a typical barrier) in 24, and that much higher in 11. Only 10 of the lower ones were converged saddles that lead to the products, and those were at most 0.5 eV lower.", "As a test of the program alone, VASP made r²SCAN+rVV10 single points on the same structures for 1099 steps of smaller fragments without spin. Its barriers differed from our DFT code's by a mean 0.004 eV (0.6% of their mean size), and by at most 0.03."], "outcome": "The top is a saddle that was converged on DFT's forces, with a negative curvature along its mode. DFT relaxations from its two sides gave the structures before and after it. Those could stop at 0.05 eV/Å, so either may be a shelf and no true minimum.", "top_above_the_reactants_eV": {"rev-vdW-DF2": 1.4, "r²SCAN+rVV10": 1.29, "optB88-vdW": 1.43, "RPBE": 1.51, "range": "0.22 eV, 16% of their mean size (0.14 eV without RPBE)"}, "reaction_energy_eV": {"rev-vdW-DF2": 0.27, "r²SCAN+rVV10": 0.09, "optB88-vdW": 0.29, "RPBE": 0.47, "range": "0.38 eV, 136% of their mean size (0.20 eV without RPBE)", "signs": "agree"}, "rates": {"about": "By transition-state theory, at kT/h over the highest in free energy of the top and the two sides, with no tunnelling, diffusion or count of equivalent paths. Where two fragments meet, a constant is per site, and is to be multiplied by both coverages. The adsorbate's atoms vibrate harmonically on a rigid slab, with imaginary modes and those under 50 cm⁻¹ raised to that, which understates the entropy of what is loosely bound.", "°C": [200, 300, 400], "forward": {"rev-vdW-DF2_zero_point_change_to_the_top_eV": -0.21, "rev-vdW-DF2_prefactor_over_the_top_at_300_°C_per_s": "2.1e+12", "log10_rate_constant_per_s": {"rev-vdW-DF2": [-0.4, 1.8, 3.5], "r²SCAN+rVV10": [0.7, 2.8, 4.3], "optB88-vdW": [-0.7, 1.7, 3.3], "RPBE": [-1.6, 0.9, 2.7], "range": [2.3, 1.9, 1.6], "range_without_RPBE": [1.4, 1.1, 1.0]}}, "backward": {"rev-vdW-DF2_zero_point_change_to_the_top_eV": -0.06, "rev-vdW-DF2_prefactor_over_the_top_at_300_°C_per_s": "3.3e+13", "log10_rate_constant_per_s": {"rev-vdW-DF2": [2.0, 4.1, 5.5], "r²SCAN+rVV10": [1.2, 3.4, 5.0], "optB88-vdW": [1.9, 4.0, 5.5], "RPBE": [3.0, 4.9, 6.2], "range": [1.8, 1.5, 1.2], "range_without_RPBE": [0.8, 0.7, 0.5]}}}, "in_rev-vdW-DF2": {"apart": {"iPr-amd*": "C to 1 Al; N to 1 Al and 1 Cu; N to 1 Al", "CH3CH(CH3)NC(CH3)NC(CH3)CH3*": "C to 1 Al; N to 1 Al and 1 Cu; N to 1 Al", "H*": "H to 1 Al and 1 Cu"}, "along_the_path": {"before": {"eV_against_the_top_on_the_structures_mesh": -1.39, "parting_C18–H19_Å": 1.11, "bonded": "C to 1 Al; N to 1 Al and 1 Cu; N to 1 Al"}, "top": {"eV_against_the_top_on_the_structures_mesh": 0.0, "parting_C18–H19_Å": 2.22, "bonded": "C to 1 Al; N to 1 Al and 1 Cu; N to 1 Al; H to 1 Al and 1 Cu"}, "after": {"eV_against_the_top_on_the_structures_mesh": -0.01, "parting_C18–H19_Å": 2.57, "bonded": "C to 1 Al; N to 1 Al and 1 Cu; N to 1 Al; H to 1 Al and 1 Cu"}}, "at_the_top": {"bonds_to_the_slab_Å": {"C5–Al(s)": [2.49], "N6–Al(s)": [2.02], "N6–Cu(s)": [2.18], "N17–Al(s)": [2.09], "H19–Cu(s)": [1.7], "H19–Al(s)": [1.78]}, "own_bonds_Å": {"C1–C5": 1.49, "C5–N6": 1.37, "N6–C7": 1.49, "C7–C9": 1.53, "C7–C13": 1.53, "C5–N17": 1.35, "N17–C18": 1.36, "C18–C20": 1.49, "C18–C24": 1.5}, "bader_charge_e": -1.36, "bader_charges_e": {"C1": 0.02, "C5": 0.89, "N6": -1.3, "C7": 0.32, "C9": 0.01, "C13": 0.0, "N17": -1.38, "C18": 0.46, "C20": 0.02, "C24": 0.02}, "work_function_eV": {"clean": 4.58, "with_it": 3.74}, "d_band_centre_of_the_bonded_atoms_when_clean_eV": -3.3, "moment_of_the_cell_μB": 0.49, "largest_move_of_a_slab_atom_Å": 0.49, "wavenumbers_cm-1": "91i 35 49 70 77 102 134 149 153 165 176 185 204 221 237 256 267 310 344 372 387 406 428 496 537 555 677 762 779 858 894 908 927 934 950 980 993 1000 1016 1060 1094 1120 1144 1184 1232 1273 1284 1307 1337 1343 1346 1348 1365 1366 1390 1401 1403 1416 1421 1427 1432 1435 1447 1449 1459 2855 2861 2888 2928 2931 2936 2940 2965 2989 2996 2998 3005 3005 3021 3036 3100", "structure_Å": "C1 0.00 0.00 3.63; H2 0.51 0.60 4.39; H3 0.58 -0.92 3.47; H4 -0.98 -0.30 4.01; C5 -0.14 0.76 2.35; N6 -1.18 0.64 1.48; C7 -2.57 0.44 2.00; H8 -3.18 0.52 1.08; C9 -2.97 1.59 2.92; H10 -2.81 2.56 2.43; H11 -2.41 1.57 3.87; H12 -4.04 1.51 3.16; C13 -2.89 -0.93 2.62; H14 -2.27 -1.73 2.19; H15 -3.94 -1.18 2.42; H16 -2.75 -0.94 3.71; N17 0.71 1.73 1.96; C18 1.90 2.08 2.53; H19 3.41 2.21 0.91; C20 2.09 3.53 2.80; H21 1.65 3.78 3.79; H22 1.55 4.16 2.07; H23 3.15 3.82 2.82; C24 2.80 1.11 3.23; H25 3.84 1.43 3.11; H26 2.61 1.06 4.32; H27 2.71 0.09 2.82; Al(s) -0.46 2.08 0.26; Cu(s) -0.80 -0.65 -0.24; Cu(s) 3.82 1.05 -0.27; Al(s) 3.84 3.59 -0.13"}}, "notes": ["Whatever has over nine atoms other than H is in a wider cell than the rest. Each energy is taken against its own cell's clean slab."], "run_times": ["a search for a fragment's poses with the learned potential PET-MAD (123 atoms): 1,409 s on 16 vCPUs (Intel Xeon).", "a search for a step's saddles with the learned potential PET-MAD (123 atoms): 1,276 s on 16 vCPUs (AMD EPYC).", "rev-vdW-DF2 search for a saddle and its ends in our DFT code, with the learned potential PET-MAD choosing the steps, 2 runs (123 atoms): 1,098 to 2,092 s each on 16 vCPUs (Intel Xeon).", "rev-vdW-DF2 relaxation of a slab in our DFT code (96 atoms): 142 s on 16 vCPUs (Intel Xeon).", "rev-vdW-DF2 single point on a slab in our DFT code, with a search for lower electronic states, 3 runs (96 to 123 atoms): 40 to 519 s each on 16 vCPUs (Intel Xeon).", "r²SCAN+rVV10 single point on a slab in our DFT code, with a search for lower electronic states, 2 runs (96 to 123 atoms): 136 to 490 s each on 16 vCPUs (Intel Xeon).", "optB88-vdW single point on a slab in our DFT code, with a search for lower electronic states, 2 runs (96 to 123 atoms): 31 to 261 s each on 16 vCPUs (AMD EPYC).", "RPBE single point on a slab in our DFT code, with a search for lower electronic states, 2 runs (96 to 123 atoms): 27 to 178 s each on 16 vCPUs (AMD EPYC).", "searches for saddles and their ends with a learned potential, and not DFT (123 atoms): 40 s on one shared H100.", "rev-vdW-DF2 force constants of an adsorbate by finite differences in our DFT code, 5 runs (123 atoms): 727 to 3,566 s each on 16 vCPUs (AMD EPYC, Intel Xeon)."]}